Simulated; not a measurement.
{"material": "amorphous Ge₃₈As₂₃Te₃₉", "family": "selector and phase-change alloys", "design": {"base": "As", "second": "Ge", "second_percent": 38, "third": "Te", "third_percent": 39, "fourth": null, "fourth_percent": 0}, "nominal_atomic_percent": {"As": 23.0, "Ge": 38.0, "Te": 39.0}, "method": "One cell of this glass, which learned potentials quenched from the melt and DFT then relaxed. One cell's values scatter about the glass's. The melts were cooled under a load, which was chosen to bring six trial glasses near their measured densities. So fast a quench leaves more disorder than a real glass has, and the composition may really crystallise or unmix. VASP then calculated the cells in r²SCAN+rVV10 at one k-point, without spin. A cell counts as relaxed if no force is over 0.15 eV/Å. A learned potential proposes how the ions follow a strain or a field, and directions in which it slides are pinned. That can leave one cell's modulus a fifth too high. The moduli are Voigt's averages, an upper bound. Neighbours are counted within 0.4 Å of the sum of their covalent radii but not across four-membered rings, and their means are over the atoms. The mean bond length averages each kind of bond's median. The formation energy is from the elements' crystals and molecules, whose runs had their own cutoff and k-meshes, with no correction. The electrons' responses are plain r²SCAN's. The spectrum is of independent electrons on a finer mesh, with the empty bands raised by HSE06's shift. Tauc's line is fitted where α is 100,000 to 400,000 per cm. The index is at 1550 nm, from that spectrum alone. The index leaves out the defects' absorption, below the Tauc gap or under 0.25 eV in r²SCAN. A nearly gapless cell's index can be a fifth from the others'.", "check_against_measurements": {"summary": "Against measurements on chalcogenide films and glasses, this method's mean error, and its root-mean-square error in a change, were: density 3% low and 4% (32 cases, and 1 with no value); Young's modulus 14% low and 20% (32 cases); index 7% high and 11% (18 cases); dielectric constant κ 4% high and 24% (8 cases, and 2 with no value); Tauc gap 22% low and 29% (27 cases). Over amorphous materials of all sorts, they were 1% high and 2% for 50 bond lengths, and 1% high and 13% for 53 coordination numbers. Between like materials the Tauc gap did no better than predicting no change. There were too few cases to judge dielectric constant κ. No formation energy or thermal conductivity was compared.", "properties": {"density": {"bar": "met", "least_change_taken_as_resolved": "10%"}, "Young's modulus": {"bar": "missed, with an error in a change of 20%, against a bar of 13% and 44% for predicting no change", "least_change_taken_as_resolved": "22%"}, "refractive index": {"bar": "missed, with an error in a change of 11%, against a bar of 3.5% and 22% for predicting no change", "least_change_taken_as_resolved": "13%"}, "mean bond length": {"bar": "missed, with an error in a change of 2.7% among films, against a bar of 2% and 22% for predicting no change", "least_change_taken_as_resolved": "4%"}, "mean coordination number": {"bar": "missed, with an error in a change of 13% (15% among films), against a bar of 10% and 69% for predicting no change", "least_change_taken_as_resolved": "17%"}}, "failed": {"Tauc gap, between like materials": "an error in a change of 29%, against a bar of 9% and 24% for predicting no change"}}, "atoms_in_the_cell": {"As": 22, "Ge": 37, "Te": 38}, "density_g_per_cm3": 5.298, "youngs_modulus_gpa": 32.802, "mean_coordination": 3.072, "mean_bond_length_angstrom": 2.602, "formation_energy_ev_per_atom": 0.068, "refractive_index": 4.63, "tauc_gap_ev": 0.348, "bulk_modulus_gpa": 22.859, "shear_modulus_gpa": 13.008, "hse06_gap_between_levels_at_gamma_ev": 0.368, "failures": ["It gave no response to a field. Its gap in r²SCAN is under 0.25 eV, which is too narrow for a finite field."], "structure_from_the_learned_potential": {"cubic_cell_side_angstrom": 14.227, "positions_angstrom": {"As": [[13.867, 10.397, 8.862], [6.716, 0.412, 9.971], [7.837, 3.445, 11.184], [0.773, 1.856, 12.321], [8.992, 11.91, 5.446], [5.904, 9.389, 4.763], [0.994, 7.646, 6.994], [9.009, 1.411, 10.294], [1.93, 9.408, 5.487], [13.054, 8.248, 7.922], [14.153, 1.604, 2.34], [5.8, 0.663, 3.289], [12.364, 12.144, 8.013], [12.538, 7.711, 4.011], [1.509, 4.096, 13.032], [7.837, 2.495, 13.466], [11.302, 4.318, 7.938], [0.34, 1.674, 8.19], [11.625, 3.691, 13.052], [9.113, 13.152, 7.586], [6.681, 13.496, 7.775], [1.913, 0.307, 3.156]], "Ge": [[6.385, 11.097, 8.418], [9.071, 12.894, 1.406], [6.296, 0.57, 13.507], [3.411, 10.671, 2.641], [9.486, 2.617, 8.156], [2.526, 4.986, 8.214], [3.795, 1.529, 2.1], [5.19, 9.231, 12.516], [7.416, 2.492, 2.95], [4.892, 1.637, 8.287], [8.92, 7.078, 3.959], [7.808, 4.084, 4.864], [8.636, 10.404, 0.748], [0.011, 9.613, 3.345], [13.587, 5.396, 13.165], [7.625, 10.079, 6.427], [4.028, 10.177, 8.295], [11.562, 8.108, 0.981], [6.832, 12.925, 11.834], [11.733, 12.039, 1.926], [13.251, 3.469, 9.201], [8.766, 6.552, 13.058], [7.074, 4.045, 1.002], [5.132, 11.58, 1.076], [6.634, 13.557, 1.393], [11.644, 8.786, 6.006], [4.144, 8.685, 6.345], [11.31, 11.2, 5.962], [9.853, 4.795, 11.708], [1.038, 3.576, 1.197], [12.833, 2.396, 11.361], [12.506, 12.176, 12.185], [10.232, 1.519, 13.912], [1.669, 3.175, 6.796], [0.272, 6.552, 4.938], [1.471, 9.291, 12.071], [1.898, 1.741, 10.102]], "Te": [[6.33, 6.407, 12.195], [12.173, 0.073, 10.483], [9.789, 1.467, 2.37], [12.987, 12.319, 4.325], [10.614, 6.127, 9.675], [13.542, 5.5, 1.553], [3.865, 3.574, 10.0], [11.279, 10.76, 9.976], [9.39, 13.187, 12.999], [3.838, 1.395, 13.728], [14.077, 3.972, 5.103], [9.187, 7.915, 6.683], [7.305, 3.859, 7.438], [12.952, 0.047, 0.523], [3.228, 4.07, 2.649], [9.164, 5.628, 1.219], [10.068, 9.564, 2.815], [10.278, 4.779, 4.544], [7.509, 10.328, 10.565], [1.72, 12.487, 1.598], [3.355, 8.537, 10.236], [4.42, 11.926, 12.745], [6.352, 6.139, 4.147], [9.92, 8.933, 13.026], [0.96, 11.829, 11.701], [13.444, 7.848, 12.072], [2.894, 8.554, 14.085], [0.492, 5.589, 9.715], [6.379, 9.188, 1.049], [4.408, 6.098, 6.685], [3.737, 2.025, 5.854], [4.937, 5.392, 0.308], [4.943, 11.832, 4.663], [1.961, 11.498, 7.397], [2.054, 7.424, 3.269], [3.384, 13.932, 9.648], [10.093, 0.969, 6.26], [13.356, 10.099, 0.745]]}}, "structure_relaxed_by_dft": {"cubic_cell_side_angstrom": 14.226, "positions_angstrom": {"As": [[13.861, 10.402, 8.86], [6.753, 0.505, 9.978], [7.812, 3.448, 11.172], [0.732, 1.785, 12.318], [8.984, 11.956, 5.45], [5.953, 9.504, 4.701], [1.031, 7.668, 6.945], [9.096, 1.428, 10.323], [1.923, 9.504, 5.482], [13.076, 8.261, 7.889], [14.114, 1.53, 2.426], [5.806, 0.696, 3.338], [12.346, 12.12, 7.978], [12.434, 7.536, 4.008], [1.491, 3.995, 13.083], [7.852, 2.573, 13.491], [11.344, 4.248, 7.884], [0.39, 1.687, 8.152], [11.565, 3.698, 12.971], [9.118, 13.189, 7.612], [6.671, 13.389, 7.901], [1.879, 0.239, 3.238]], "Ge": [[6.463, 10.963, 8.537], [9.068, 12.938, 1.541], [6.247, 0.75, 13.679], [3.426, 10.752, 2.55], [9.479, 2.645, 8.2], [2.542, 5.144, 8.247], [3.758, 1.592, 2.233], [5.233, 9.098, 12.3], [7.431, 2.518, 2.945], [4.954, 1.656, 8.266], [8.844, 7.235, 4.04], [7.826, 4.081, 4.92], [8.688, 10.417, 0.68], [14.193, 9.407, 3.374], [13.558, 5.276, 13.209], [7.616, 10.145, 6.442], [4.116, 10.045, 8.316], [11.612, 8.169, 0.962], [6.832, 13.286, 12.012], [11.785, 12.022, 1.928], [13.244, 3.422, 9.185], [8.745, 6.621, 12.983], [7.056, 4.131, 1.017], [5.195, 11.568, 0.952], [6.623, 13.591, 1.455], [11.646, 8.781, 5.973], [4.186, 8.693, 6.23], [11.31, 11.214, 5.891], [9.835, 4.849, 11.609], [0.986, 3.494, 1.269], [12.814, 2.362, 11.337], [12.417, 12.194, 12.157], [10.22, 1.483, 13.867], [1.729, 3.267, 6.846], [0.248, 6.499, 4.937], [1.484, 9.178, 12.176], [1.912, 1.705, 10.094]], "Te": [[6.268, 6.281, 12.171], [12.222, 0.03, 10.411], [9.808, 1.434, 2.337], [12.893, 12.555, 4.314], [10.776, 6.139, 9.613], [13.276, 5.221, 1.596], [3.834, 3.558, 9.979], [11.236, 10.749, 9.962], [9.358, 13.031, 12.991], [3.788, 1.478, 13.817], [14.081, 3.929, 5.139], [9.137, 7.987, 6.751], [7.314, 3.991, 7.527], [12.994, 0.03, 0.511], [3.146, 4.138, 2.729], [9.159, 5.739, 1.159], [10.137, 9.68, 2.773], [10.243, 4.963, 4.494], [7.447, 9.657, 10.502], [1.777, 12.576, 1.462], [3.3, 8.388, 10.187], [4.616, 11.903, 12.573], [6.338, 6.09, 4.08], [10.035, 8.969, 12.976], [0.912, 11.71, 11.821], [13.423, 7.774, 12.146], [2.963, 8.637, 14.186], [0.41, 5.574, 9.748], [6.451, 9.175, 0.953], [4.461, 6.11, 6.574], [3.76, 2.002, 5.855], [4.884, 5.5, 0.334], [4.832, 11.885, 4.653], [2.031, 11.403, 7.42], [1.858, 7.367, 3.068], [3.428, 13.906, 9.576], [10.012, 1.033, 6.257], [13.454, 10.126, 0.78]]}}, "run_times": ["melt and quench on a learned NEP in LAMMPS, and an anneal on PET-MAD-S 1.6, 6 runs (97 to 103 atoms): 730 to 1,059 s each on 4 vCPUs (AMD EPYC, Intel Xeon).", "r²SCAN+rVV10 relaxation in VASP, 6 runs (97 to 103 atoms): 536 to 1,422 s each on 16 vCPUs (AMD EPYC, Intel Xeon).", "r²SCAN response to a field in VASP, 3 runs (97 to 103 atoms): 2,798 to 3,577 s each on 16 vCPUs (AMD EPYC).", "r²SCAN+rVV10 force constants in VASP, 3 runs (97 to 103 atoms): 661 to 950 s each on 16 vCPUs (AMD EPYC, Intel Xeon).", "r²SCAN+rVV10 elastic constants in VASP, 6 runs (97 to 103 atoms): 694 to 1,572 s each on 16 vCPUs (AMD EPYC).", "HSE06 levels in VASP, 4 runs (97 to 103 atoms): 201 to 470 s each on 16 vCPUs (AMD EPYC, Intel Xeon).", "r²SCAN optical spectrum in VASP, 4 runs (97 to 103 atoms): 552 to 908 s each on 16 vCPUs (AMD EPYC, Intel Xeon).", "r²SCAN response to a field in VASP, with no result: 105 s on 16 vCPUs (AMD EPYC)."]}